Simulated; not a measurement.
{"series": "The antiphase boundary on (1 1 0) in zinc-blende BAs, by normal strain", "what_changes": "the normal strain", "about": "These values are gathered from the members' own records, and the series may have further members that aren't given here. A pair of members is compared in the methods that have both. The methods disagree on it if two put it in opposite orders, each by more than any stated margin, and it's otherwise too close to tell if one is within that margin. Signs are counted likewise. A percentage is null where the mean size is within the margin. Agreement between methods doesn't show that they're right.", "quantities": [{"quantity": "the fault's energy, in mJ/m²", "methods_and_checks": [{"for": ["−3% of normal strain", "+3% of normal strain"], "about": "r²SCAN relaxed a member in our DFT code, with plane waves and PAW, and any other functional is a single point on that structure, scaled to its own volume but for HSE06 and TASK. The strain lies along the normal, with the plane's lattice held, and the crystal free to shear. Every functional's energy is at r²SCAN's constant normal stress, and counts the work done against that, which is most of the strain's effect, so their agreement on it says little. Boundaries of this sort haven't been checked against measurements. The effect of strain or of carriers hasn't been checked against measurements."}, {"for": ["none"], "about": "r²SCAN relaxed a member in our DFT code, with plane waves and PAW, and any other functional is a single point on that structure, scaled to its own volume but for HSE06 and TASK. Boundaries of this sort haven't been checked against measurements."}], "members": [{"member": "−3% of normal strain", "r2SCAN": 314.0, "HSE06": 331.0, "PBEsol": 285.0, "LDA": 302.0}, {"member": "none", "r2SCAN": 314.0, "HSE06": 332.0, "PBEsol": 284.0, "LDA": 301.0}, {"member": "+3% of normal strain", "r2SCAN": 306.0, "HSE06": 327.0, "PBEsol": 275.0, "LDA": 292.0, "r2SCAN in VASP": 306.0}], "agreement": {"margin": 2.0, "all methods": {"on_each_member's_sign": {"agree": 3, "disagree": 0}, "on_each_pair's_order": {"agree": 2, "disagree": 0, "too_close_to_tell": 1}}, "HSE06 against r2SCAN": {"on_each_member's_sign": {"agree": 3, "disagree": 0}, "on_each_pair's_order": {"agree": 2, "disagree": 0, "too_close_to_tell": 1}, "mean_difference": 18.7, "mean_absolute_difference_as_percent_of_the_mean_size": 6.0, "mean_absolute_difference_in_changes_between_members_as_percent_of_their_mean_size": 50.0}, "PBEsol against r2SCAN": {"on_each_member's_sign": {"agree": 3, "disagree": 0}, "on_each_pair's_order": {"agree": 2, "disagree": 0, "too_close_to_tell": 1}, "mean_difference": -30.0, "mean_absolute_difference_as_percent_of_the_mean_size": 9.6, "mean_absolute_difference_in_changes_between_members_as_percent_of_their_mean_size": 25.0}, "LDA against r2SCAN": {"on_each_member's_sign": {"agree": 3, "disagree": 0}, "on_each_pair's_order": {"agree": 2, "disagree": 0, "too_close_to_tell": 1}, "mean_difference": -13.0, "mean_absolute_difference_as_percent_of_the_mean_size": 4.2, "mean_absolute_difference_in_changes_between_members_as_percent_of_their_mean_size": 25.0}}}, {"quantity": "the narrowing of the gap in the repeated cell, in eV", "methods_and_checks": [{"for": ["−3% of normal strain", "+3% of normal strain"], "about": "Repeating the fault confines an edge that it doesn't bind, which lessens a narrowing or makes it negative. A lone fault has no such part. r²SCAN relaxed a member in our DFT code, with plane waves and PAW, and any other functional is a single point on that structure, scaled to its own volume but for HSE06 and TASK. Against 12 measured falls of an exciton's energy at stacking faults, HSE06's narrowing had a median error of 23% (0.03 eV). It was within 15% for six of seven faults in 4H-SiC and 78% too large for the (4,1) fault, and 31 to 52% too small in GaN, ZnO and GaAs. Other boundaries' levels weren't checked. Cells half as long again moved five narrowings by 0.02 eV (14%) on average, and more than doubled 3C-SiC's, which is polar. The effect of strain or of carriers hasn't been checked against measurements."}, {"for": ["none"], "about": "Repeating the fault confines an edge that it doesn't bind, which lessens a narrowing or makes it negative. A lone fault has no such part. r²SCAN relaxed a member in our DFT code, with plane waves and PAW, and any other functional is a single point on that structure, scaled to its own volume but for HSE06 and TASK. Against 12 measured falls of an exciton's energy at stacking faults, HSE06's narrowing had a median error of 23% (0.03 eV). It was within 15% for six of seven faults in 4H-SiC and 78% too large for the (4,1) fault, and 31 to 52% too small in GaN, ZnO and GaAs. Other boundaries' levels weren't checked. Cells half as long again moved five narrowings by 0.02 eV (14%) on average, and more than doubled 3C-SiC's, which is polar."}], "members": [{"member": "−3% of normal strain", "HSE06": 0.307, "r2SCAN": 0.308, "TASK": 0.338}, {"member": "none", "HSE06": 0.328, "r2SCAN": 0.326, "TASK": 0.357}, {"member": "+3% of normal strain", "HSE06": 0.077, "r2SCAN": 0.075, "TASK": 0.096}], "agreement": {"margin": 0.01, "all methods": {"on_each_member's_sign": {"agree": 3, "disagree": 0}, "on_each_pair's_order": {"agree": 3, "disagree": 0}}, "r2SCAN against HSE06": {"on_each_member's_sign": {"agree": 3, "disagree": 0}, "on_each_pair's_order": {"agree": 3, "disagree": 0}, "mean_difference": -0.001, "mean_absolute_difference_as_percent_of_the_mean_size": 0.7, "mean_absolute_difference_in_changes_between_members_as_percent_of_their_mean_size": 1.2}, "TASK against HSE06": {"on_each_member's_sign": {"agree": 3, "disagree": 0}, "on_each_pair's_order": {"agree": 3, "disagree": 0}, "mean_difference": 0.0263, "mean_absolute_difference_as_percent_of_the_mean_size": 11.1, "mean_absolute_difference_in_changes_between_members_as_percent_of_their_mean_size": 4.8}}}]}